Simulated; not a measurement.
{"formula": "Sr6SeS5", "space_group": "C2/m", "property": "point defect", "of": {"defect": "interstitial Se"}, "method": {"name": "DD-RSH-CAM supercell at one k-point, with the atoms held where r²SCAN+rVV10 left them after a search in PBEsol, and corrected for its size", "program": "VASP 6.6.1, with our DFT code for the band gap and the permittivities, and pydefect 0.10.1 for the correction"}, "notes": ["Charges from +2 to −2 were calculated, in a supercell of 48 atoms whose images lie 11.3 Å apart. There, at one mean-value k-point, away from Γ, VASP relaxed 46 defect structures with PBEsol, and then, with r²SCAN+rVV10, the best at each charge that the defect held. A relaxation stops, often at its first step in the second functional, once it is predicted to gain under 4 meV more in the first or 8 meV in the second, and that gain is counted. One that runs out of steps may have up to 50 meV left. The size correction (after Kumagai and Oba) uses a static permittivity of 10.3.", "Each charge's spin was chosen at a k-point that splits degenerate levels, and in PBEsol unless another came close there, so a higher one may be the true one. Only its likeliest places were calculated, so a lower one may have been missed. Only the nearest neighbours are listed, so longer bonds may be left out.", "The remaining notes are on the crystal's structure and ground state.", "The gap in r²SCAN+rVV10 is typically 20 to 30% too narrow, by our tests."], "caution": "Some of these results are doubtful; see the notes after them.", "structure": {"cell": {"a": 7.416, "b": 12.844, "c": 7.414, "beta": 109.48}, "sites": [["Sr", "4i", 0.2543, 0, 0.7466], ["Sr", "8j", 0.2464, 0.3306, 0.7477], ["Se", "2a", 0, 0, 0], ["S", "2d", 0, 0.5, 0.5], ["S", "4g", 0, 0.3333, 0], ["S", "4h", 0, 0.1659, 0.5]], "relaxed_in": "r²SCAN+rVV10", "starting_structure": "a calculated one from the Alexandria database"}, "values": {"host_band_gap_eV": 4.15, "stable_charges": [2, 1, 0, -2], "transition_levels": [{"charges": "+2/+1", "above_valence_band_eV": 0.41, "below_conduction_band_eV": 3.74}, {"charges": "+1/0", "above_valence_band_eV": 0.69, "below_conduction_band_eV": 3.45}, {"charges": "0/-2", "above_valence_band_eV": 3.85, "below_conduction_band_eV": 0.3}]}, "ground_state": {"method": "r²SCAN+rVV10", "program": "our DFT code", "energy_above_hull_meV_per_atom": 4, "magnetic_order": "none"}, "notes_on_the_results": {"notes": ["VASP then ran DD-RSH-CAM on ten of the defect's structures and on the perfect cell, with the atoms held. Those are the states that were stable in r²SCAN or might become so, and the hybrid hasn't tested any other charge. The valence-band top is the perfect cell's highest level, moved by r²SCAN's step from its k-point to the true top, and the gap of 4.1 eV is DD-RSH-CAM's by our DFT code. DD-RSH-CAM's share of exact exchange falls from 100% at short range to 23% at long range, which is the inverse of the crystal's electronic permittivity, and is half way between at 0.4 Å.", "As the Fermi level rises through the gap, the defect's charge goes from +2 to +1, then 0, then −2. (+2/+1) lies 0.41 eV above the valence-band top and 3.74 eV below the conduction-band bottom. (+1/0) lies 0.69 eV above the valence-band top and 3.45 eV below the conduction-band bottom. (0/−2) lies 3.85 eV above the valence-band top and 0.30 eV below the conduction-band bottom. It takes more than one electron at once (negative U), and there the charge −1 lies 0.52 eV higher.", "Counting from the valence-band top, the study from r²SCAN+rVV10's energies, in HSE06's gap of 3.4 eV, has (+2/+1) at 0.05 eV; (+1/0) at 0.40 eV; (0/−2) at 3.26 eV. That puts (+2/+1) 3.31 eV, (+1/0) 2.96 eV and (0/−2) 0.10 eV below HSE06's conduction-band bottom.", "At a charge of −2, it has 6 Sr at 2.87 to 3.36 Å and 1 S at 3.06 Å, and one S atom has moved 2.6 Å away from it. At a charge of 0, it has 6 Sr at 3.05 to 3.10 Å, and one S atom has moved 3.9 Å away from it. At a charge of +1, with one unpaired electron and 61% of the atoms' spin on two S, it has 6 Sr at 3.05 to 3.23 Å and 1 S at 3.07 Å, and one S atom has moved 3.1 Å away from it. At a charge of +2, it has 1 S at 2.55 Å, and one S atom has moved 2.6 Å away from it.", "At a charge of +1, DD-RSH-CAM leaves a force of 1.2 eV/Å, net of any in the perfect cell, on an atom, so that state might gain up to some tenths of an eV by relaxing.", "Where this defect's charge is +2, −1 or −2, an atom has left its site, or a carrier lies some way off, so the defect has no clear centre. The size correction's point charge is then put at whichever of several places, among the defect's parts, makes the correction largest. One point charge describes so extended a defect only roughly, so those energies and their levels are less sure.", "That near the conduction-band bottom, and at so high a charge, (0/−2) may not lie in the gap at all, given the error of the correction for the cell's size. At charges of +2, 0 and −2, 13 of the structures began with this Se exchanged with a nearby S. Low-lying results were relaxed at neighbouring charges too. The promising ones were relaxed with r²SCAN+rVV10 too, and were to count only where they lay over 0.05 eV below the best other structure. In VASP's runs with r²SCAN+rVV10, those led to a lower structure than the rest of the search did, by 0.37 eV at +1, 0.38 eV at 0, 0.47 eV at −1 and 0.72 eV at −2. At +2, +1, 0 and −1 the hybrid was run both on the best of those structures and on the best other one, and took the lower by its own energies. At +2 that is the first of the two, which isn't r²SCAN+rVV10's choice. At +2, +1, 0, −1 and −2 this Se has taken the place of one S, and lies 0.04 to 0.45 Å from that site. So the defect is there really Se on S's site, with an interstitial S 2.55 to 3.89 Å away. At +2 that S has 1 S at 2.16 Å and 2 Se at 2.55 to 2.63 Å. At +1 that S is bonded to one of the host's S, at 2.05 Å. At 0 that S is bonded to one of the host's S, at 2.09 Å. No barrier between the forms was calculated, so a higher one may persist, with other levels. At +2 a structure with this Se on S's site and one with it as an ordinary interstitial are about equally low, so which of them the defect takes is uncertain. The distortions that might trap a carrier at −2 were sought only on the Se and the atoms nearest it, which needn't include the displaced S. Once this Se has the site of one S, and that atom lies about 4.7 Å away or more, the two are taken as separate defects, and aren't counted here. Those may together cost less."], "on_the_method": {"known_error": "This sort of defect wasn't checked systematically, but donors' levels deeper than 0.1 eV were 0.4 eV from measured ones on average, and anion vacancies' 0.2 eV."}}, "run_times": {"this_property": ["Our DFT code, r²SCAN DFPT permittivity and Born charges with their ground state (12 atoms, 3×3×3 k-mesh, further k-points of its own for the field's response): 16 s on 16 vCPUs (AMD EPYC).", "Our DFT code, RPA@r²SCAN dielectric matrix at one q-point with its ground state (12 atoms, 3 k-points, 1,389 empty bands, 150 eV screening cutoff): 30 s on 16 vCPUs (AMD EPYC).", "Our DFT code, DD-RSH-CAM single point (12 atoms, 3×3×3 k-mesh): 49 s on 16 vCPUs (AMD EPYC).", "Our DFT code, DD-RSH-CAM's screened stand-in single point with band energies, 2 runs (12 atoms, 3×3×3 k-mesh): 56 s (bands at 1 k-point) and 62 s (bands at 3 k-points) on 16 vCPUs (AMD EPYC).", "Our DFT code, r²SCAN single point, 2 runs (12 atoms): 9 s (3×3×3 k-mesh) and 21 s (5×5×5 k-mesh) on 4 vCPUs (AMD EPYC).", "Our DFT code, r²SCAN single point with band energies (12 atoms, 3×3×3 k-mesh, bands at 77 k-points): 9 s on 16 vCPUs (AMD EPYC).", "Our DFT code, r²SCAN single point with band energies, 2 runs (12 atoms, 3×3×3 k-mesh): 11 s (bands at 17 k-points) and 13 s (bands at 18 k-points) on 4 vCPUs (AMD EPYC).", "Our DFT code, HSE06 single point with band energies, 2 runs (12 atoms, 3×3×3 k-mesh): 45 s (bands at 3 k-points) and 54 s (bands at 1 k-point) on 16 vCPUs (AMD EPYC).", "Our DFT code, r²SCAN single point with band energies (12 atoms, 4×4×4 k-mesh, bands at 4 k-points): 11 s on 4 vCPUs (AMD EPYC).", "Our DFT code, r²SCAN DFPT Γ-point phonons, permittivity and Born charges with their ground state (12 atoms, 3×3×3 k-mesh, further k-points of its own for the field's response): 36 s on 16 vCPUs (AMD EPYC).", "pydefect, finite-size charge corrections, 51 runs: 1 to 4 s each on 4 vCPUs, summing to 2.1 min.", "Its runs, timed or not, include those on the perfect crystal, and the semilocal search for the defect's structures."]}}